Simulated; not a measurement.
{"formula": "BaMg5Bi4", "space_group": "P-3m1", "property": "large polarons", "method": {"name": "r²SCAN+rVV10, by Fröhlich's model and Feynman's solution of it, from the band masses, the Born charges and the vibrations at Γ, with the response to a field in r²SCAN", "program": "dft", "known_error": "In our tests on six simple semiconductors and halides, the electrons' coupling lay within 20% of the value that follows from measurements in five (listed by Devreese, arXiv:cond-mat/0004497) and was half of it in CuCl (whose measured phonon we took from memory), and holes, edges of d or f bands and compounds of Pb, Bi or Po weren't tested."}, "notes": ["Spin–orbit coupling is left out. Where an edge is made of the levels of Bi, other than s levels, it can change that carrier's mass severalfold, and the other values change with the mass.", "Masses are in electron masses, at the polar phonons' energy from each band edge, and α is the Fröhlich coupling. The model leaves out short-range forces, which can trap a carrier whatever its α.", "The remaining notes are on the crystal's structure and ground state.", "Without spin–orbit coupling, the gap in r²SCAN+rVV10 of a compound of Pb, Bi or Po can be far wider than the real one, as it is in PbTe and Bi₂Te₃.", "With spin–orbit coupling a gap in r²SCAN+rVV10 is usually too narrow, so it needn't be nearer the real one than the gap without."], "caution": "Some of these results are doubtful; see the notes after them.", "structure": {"cell": {"a": 4.756, "c": 15.643}, "sites": [["Ba", "1a", 0, 0, 0], ["Mg", "1b", 0, 0, 0.5], ["Mg", "2d", "1/3", "2/3", 0.2048], ["Mg", "2d", "1/3", "2/3", 0.67], ["Bi", "2d", "1/3", "2/3", 0.3962], ["Bi", "2d", "1/3", "2/3", 0.8581]], "relaxed_in": "r²SCAN+rVV10", "starting_structure": "a calculated one, made by putting other elements into a structure from the Materials Project or the Crystallography Open Database and relaxing it with the learned potential PET-OMat"}, "values": {"electron_frohlich_coupling": 0.581, "electron_polaron_binding_meV": 12, "electron_polaron_mass_m_e": 0.34, "hole_frohlich_coupling": 0.542, "hole_polaron_binding_meV": 11, "hole_polaron_mass_m_e": 0.23, "mean_longitudinal_polar_phonon_meV": 20}, "ground_state": {"method": "r²SCAN+rVV10", "program": "dft", "energy_above_hull_meV_per_atom": 7, "magnetic_order": "none"}, "notes_on_the_results": {"notes": ["ε∞ is 12.54 and ε₀ is 23.5, and 1/ε∞ − 1/ε₀, as a mean over directions, is 0.0373. The longitudinal polar modes that screen most lie between 15 and 28 meV.", "Electrons, at M: the conductivity mass is 0.30, and α uses ⟨√m⟩² = 0.36. Summed over the polar modes, α is 0.58, and with a mean phonon of 20 meV the length √(ħ/2mω) is 22.9 Å. The polaron is bound by 11.9 meV, and its mass is 0.34. With the band's anisotropy, the coupling adds to the polaron's mass, to first order, as α = 0.73 would in a round band. By direction and band, the masses run from about 0.15 to 1.4 or more, so one mass stands for them only roughly. Another valley at Γ, 0.12 eV further from the gap, is left out.", "Holes, at Γ: the conductivity mass is 0.20, and α uses ⟨√m⟩² = 0.29. Summed over the polar modes, α is 0.54, and with a mean phonon of 20 meV the length √(ħ/2mω) is 25.4 Å. The polaron is bound by 11.1 meV, and its mass is 0.23. With the band's anisotropy, the coupling adds to the polaron's mass, to first order, as α = 0.92 would in a round band. By direction and band, the masses run from about 0.045 to 1.0 or more, so one mass stands for them only roughly.", "Each band within 0.12 eV of an edge is calculated out to 0.4 Å⁻¹ from it, and interpolated smoothly between the calculated directions. The conductivity mass is from the carriers' mean squared speed in those bands, by Boltzmann's weights. Their kT is set to two fifths of the phonons' energy, so that a parabolic band's current would be carried at that energy.", "For the coupling and the range of masses, a band is taken as a parabola in each direction, which understates α and the polaron's mass where it flattens further out. Where it doesn't reach the phonons' energy, the parabola is fitted where it comes nearest to that, and is rough. In the coupling, a split-off band counts by its Boltzmann factor at 300 K, or is left out if it's over 0.04 eV away and flat in some direction. A polaron's mass is the conductivity mass times the factor that Feynman's whole solution gives for the ellipsoid that best fits its band.", "With so narrow a calculated gap, ε∞ and a light band's mass can be far off, and the polarons' values with them.", "Spin–orbit coupling closes the gap in r²SCAN+rVV10, so these values, which leave it out, may be far off."]}, "run_times": {"this_property": ["r²SCAN+rVV10 finite-difference Γ-point phonons with their ground state (10 atoms, 144 k-points): 62 s on 16 vCPUs (AMD EPYC).", "r²SCAN DFPT permittivity and Born charges with their ground state (10 atoms, 144 k-points, 1,125-point k-mesh for the density and further k-points of its own for the field's response): 2.3 min on 16 vCPUs (AMD EPYC).", "r²SCAN+rVV10 single point with band energies, 2 runs (10 atoms, 98 k-points): 9 s (bands at 56 k-points) and 11 s (bands at 98 k-points) on 16 vCPUs (AMD EPYC).", "r²SCAN+rVV10 single point with band energies (10 atoms, 98 k-points, bands at 4 k-points): 11 s on 4 vCPUs (AMD EPYC).", "r²SCAN+rVV10 single point with band energies (10 atoms, 98 k-points, bands at 169 k-points): 44 s on 4 vCPUs (Intel Xeon).", "Together these used 62 vCPU-minutes."]}}